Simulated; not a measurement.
{"formula": "K3ZnH5", "space_group": "I4/mcm", "property": "elastic stiffness", "method": {"name": "r²SCAN, from the stresses under strains of about 1% with the atoms relaxed, at 0 K", "program": "dft", "known_error": "In our tests of r²SCAN on semiconductors and insulators without moments, the bulk modulus was typically 6% from the measured one (167 crystals), and the shear modulus 4%, mostly too high (57)."}, "notes": ["The constants are the independent ones, in Voigt's notation, with x along a and y in the plane of a and b.", "The first three moduli are a polycrystal's, as Hill's means of Reuss's and Voigt's bounds, and they give the sound speeds and the Debye temperature. The hydrostatic bulk modulus is a single crystal's, in the limit of zero pressure. The minimum conductivity is Cahill's estimate of what vibrations alone would carry in the same solid fully disordered, at high temperature, and isn't the crystal's.", "An elastically stable crystal can still have unstable vibrations.", "The remaining notes are on the crystal's structure and ground state.", "The gap in r²SCAN is typically 20 to 30% too narrow, by our tests."], "values": {"bulk_modulus_GPa": 18.1, "shear_modulus_GPa": 12.9, "young_modulus_GPa": 31.3, "poisson_ratio": 0.21, "elastically_stable": true, "elastic_constants_GPa": {"C11": 29.9, "C12": 9.4, "C13": 12.0, "C33": 38.5, "C44": 15.0, "C66": 13.7}, "density_g_per_cm3": 2.01, "hydrostatic_bulk_modulus_GPa": 17.9, "bulk_modulus_bounds_GPa": [17.9, 18.3], "shear_modulus_bounds_GPa": [12.7, 13.1], "universal_anisotropy_index": 0.17, "bulk_over_shear_modulus": 1.41, "young_moduli_along_x_y_z_GPa": [24.9, 24.9, 31.2], "linear_compressibilities_along_x_y_z_per_TPa": [21.6, 21.6, 12.5], "longitudinal_sound_speed_km_per_s": 4.19, "transverse_sound_speed_km_per_s": 2.53, "mean_sound_speed_km_per_s": 2.8, "debye_temperature_K": 323, "minimum_lattice_thermal_conductivity_W_per_m_K": 0.77}, "structure": {"cell": {"a": 7.462, "c": 11.124}, "sites": [["K", "4a", 0, 0, 0.25], ["K", "8h", 0.179, 0.679, 0], ["Zn", "4b", 0, 0.5, 0.25], ["H", "4c", 0, 0, 0], ["H", "16l", 0.125, 0.625, 0.3379]], "relaxed_in": "r²SCAN", "starting_structure": "a measured one, of the deuterated compound, from the Crystallography Open Database"}, "ground_state": {"method": "r²SCAN", "program": "dft", "energy_above_hull_meV_per_atom": 0, "magnetic_order": "none"}, "run_times": {"this_property": ["r²SCAN relaxation in a fixed cell for the elastic constants, 5 runs (18 atoms, 75 k-points): from 6 s (1 step) to 17 s (5 steps) on 16 vCPUs (AMD EPYC), summing to 57 s."]}}